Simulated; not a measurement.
{"series": "Responses to fields and strains: Fluorite oxides with 2 Mn on cation sites and 2 anion vacancies, in a cell of 32 formula units, stress-free", "what_changes": "the host", "about": "These values are gathered from the members' own records, and the series may have further members that aren't given here. A pair of members is compared in the methods that have both. The methods disagree on it if two put it in opposite orders, each by more than any stated margin, and it's otherwise too close to tell if one is within that margin. Signs are counted likewise. A percentage is null where the mean size is within the margin. Agreement between methods doesn't show that they're right.", "quantities": [{"quantity": "the polar phase's mean static permittivity", "methods_and_checks": ["DFT, for one domain at 0 K, from structures that the learned potential PET-MAD proposed. Each functional has its own relaxations. Against measurements, the static permittivity of stress-free cells in r²SCAN+rVV10 had errors of −31 to +145% (8 values) in HfO2 and its alloys and −11 to +27% (6 values) in ZrO2 and its alloys."], "members": [{"member": "Hf0.5Zr0.5O2", "r²SCAN+rVV10": 22.6, "r²SCAN": 23.3, "PBEsol": 24.1, "LDA": 22.9, "HSE06": 22.4}, {"member": "HfO2", "r²SCAN+rVV10": 20.6, "r²SCAN": 21.2, "PBEsol": 22.1, "LDA": 21.0, "HSE06": 20.5}, {"member": "ZrO2", "r²SCAN+rVV10": 24.7, "r²SCAN": 25.4, "PBEsol": 26.2, "LDA": 24.7, "HSE06": 24.4}], "agreement": {"margin": 0.2, "all methods": {"on_each_member's_sign": {"agree": 3, "disagree": 0}, "on_each_pair's_order": {"agree": 3, "disagree": 0}}, "r²SCAN against r²SCAN+rVV10": {"on_each_member's_sign": {"agree": 3, "disagree": 0}, "on_each_pair's_order": {"agree": 3, "disagree": 0}, "mean_difference": 0.667, "mean_absolute_difference_as_percent_of_the_mean_size": 2.9, "mean_absolute_difference_in_changes_between_members_as_percent_of_their_mean_size": 2.4}, "PBEsol against r²SCAN+rVV10": {"on_each_member's_sign": {"agree": 3, "disagree": 0}, "on_each_pair's_order": {"agree": 3, "disagree": 0}, "mean_difference": 1.5, "mean_absolute_difference_as_percent_of_the_mean_size": 6.6, "mean_absolute_difference_in_changes_between_members_as_percent_of_their_mean_size": 0.0}, "LDA against r²SCAN+rVV10": {"on_each_member's_sign": {"agree": 3, "disagree": 0}, "on_each_pair's_order": {"agree": 3, "disagree": 0}, "mean_difference": 0.233, "mean_absolute_difference_as_percent_of_the_mean_size": 1.0, "mean_absolute_difference_in_changes_between_members_as_percent_of_their_mean_size": 9.8}, "HSE06 against r²SCAN+rVV10": {"on_each_member's_sign": {"agree": 3, "disagree": 0}, "on_each_pair's_order": {"agree": 3, "disagree": 0}, "mean_difference": -0.2, "mean_absolute_difference_as_percent_of_the_mean_size": 0.9, "mean_absolute_difference_in_changes_between_members_as_percent_of_their_mean_size": 4.9}}}, {"quantity": "the polar phase's e33, in C/m²", "methods_and_checks": ["DFT, for one domain at 0 K, from structures that the learned potential PET-MAD proposed. Each functional has its own relaxations. Signs are for an axis along the polarisation, as counted from the fluorite structure. This quantity wasn't checked against measurements in HfO2 or ZrO2."], "members": [{"member": "Hf0.5Zr0.5O2", "r²SCAN": -1.03, "LDA": -1.35, "HSE06": -0.99}, {"member": "HfO2", "r²SCAN": -1.05, "PBEsol": -1.15, "LDA": -1.28, "HSE06": -1.05}, {"member": "ZrO2", "r²SCAN": -1.11, "PBEsol": -1.26, "LDA": -1.5, "HSE06": -1.01}]}, {"quantity": "the polar phase's d33 with its plane clamped, in pm/V", "methods_and_checks": ["DFT, for one domain at 0 K, from structures that the learned potential PET-MAD proposed. Each functional has its own relaxations. Signs are for an axis along the polarisation, as counted from the fluorite structure. This quantity wasn't checked against measurements in HfO2 or ZrO2."], "members": [{"member": "Hf0.5Zr0.5O2", "r²SCAN": -2.72, "PBEsol": -3.22, "LDA": -3.59, "HSE06": -2.55}, {"member": "HfO2", "r²SCAN": -2.71, "PBEsol": -3.11, "LDA": -3.34, "HSE06": -2.67}, {"member": "ZrO2", "r²SCAN": -3.04, "PBEsol": -3.6, "LDA": -4.13, "HSE06": -2.67}]}, {"quantity": "the tetragonal phase's mean static permittivity", "methods_and_checks": ["DFT, for one domain at 0 K, from structures that the learned potential PET-MAD proposed. Each functional has its own relaxations. Against measurements, the static permittivity of stress-free cells in r²SCAN+rVV10 had errors of −31 to +145% (8 values) in HfO2 and its alloys and −11 to +27% (6 values) in ZrO2 and its alloys."], "members": [{"member": "Hf0.5Zr0.5O2", "r²SCAN+rVV10": 41.1, "r²SCAN": 46.6, "PBEsol": 45.3, "LDA": 39.0, "HSE06": 44.0}, {"member": "HfO2", "note": "In every method the tetragonal cell has distorted with the cell's own period, and only 36 to 49% of the Hf and Zr that could have eight bonds keep them. That can halve its permittivity.", "r²SCAN+rVV10": 27.5, "r²SCAN": 29.1, "PBEsol": 29.5, "LDA": 27.3, "HSE06": 27.6}, {"member": "ZrO2", "r²SCAN+rVV10": 40.4, "r²SCAN": 44.1, "PBEsol": 44.8, "LDA": 37.3, "HSE06": 41.9}], "agreement": {"margin": 0.4, "all methods": {"on_each_member's_sign": {"agree": 3, "disagree": 0}, "on_each_pair's_order": {"agree": 3, "disagree": 0}}, "r²SCAN against r²SCAN+rVV10": {"on_each_member's_sign": {"agree": 3, "disagree": 0}, "on_each_pair's_order": {"agree": 3, "disagree": 0}, "mean_difference": 3.6, "mean_absolute_difference_as_percent_of_the_mean_size": 9.9, "mean_absolute_difference_in_changes_between_members_as_percent_of_their_mean_size": 28.7}, "PBEsol against r²SCAN+rVV10": {"on_each_member's_sign": {"agree": 3, "disagree": 0}, "on_each_pair's_order": {"agree": 3, "disagree": 0}, "mean_difference": 3.53, "mean_absolute_difference_as_percent_of_the_mean_size": 9.7, "mean_absolute_difference_in_changes_between_members_as_percent_of_their_mean_size": 17.6}, "LDA against r²SCAN+rVV10": {"on_each_member's_sign": {"agree": 3, "disagree": 0}, "on_each_pair's_order": {"agree": 3, "disagree": 0}, "mean_difference": -1.8, "mean_absolute_difference_as_percent_of_the_mean_size": 5.0, "mean_absolute_difference_in_changes_between_members_as_percent_of_their_mean_size": 21.3}, "HSE06 against r²SCAN+rVV10": {"on_each_member's_sign": {"agree": 3, "disagree": 0}, "on_each_pair's_order": {"agree": 3, "disagree": 0}, "mean_difference": 1.5, "mean_absolute_difference_as_percent_of_the_mean_size": 4.1, "mean_absolute_difference_in_changes_between_members_as_percent_of_their_mean_size": 20.6}}}, {"quantity": "the monoclinic phase's mean static permittivity", "methods_and_checks": ["DFT, for one domain at 0 K, from structures that the learned potential PET-MAD proposed. Each functional has its own relaxations. Against measurements, the static permittivity of stress-free cells in r²SCAN+rVV10 had errors of −31 to +145% (8 values) in HfO2 and its alloys and −11 to +27% (6 values) in ZrO2 and its alloys."], "members": [{"member": "Hf0.5Zr0.5O2", "r²SCAN+rVV10": 18.0, "r²SCAN": 18.5, "PBEsol": 19.1, "LDA": 18.2, "HSE06": 17.7}, {"member": "HfO2", "r²SCAN+rVV10": 16.8, "r²SCAN": 17.2, "PBEsol": 17.9, "LDA": 17.1, "HSE06": 16.6}, {"member": "ZrO2", "r²SCAN+rVV10": 19.3, "r²SCAN": 19.7, "PBEsol": 20.4, "LDA": 19.2, "HSE06": 19.0}], "agreement": {"margin": 0.2, "all methods": {"on_each_member's_sign": {"agree": 3, "disagree": 0}, "on_each_pair's_order": {"agree": 3, "disagree": 0}}, "r²SCAN against r²SCAN+rVV10": {"on_each_member's_sign": {"agree": 3, "disagree": 0}, "on_each_pair's_order": {"agree": 3, "disagree": 0}, "mean_difference": 0.433, "mean_absolute_difference_as_percent_of_the_mean_size": 2.4, "mean_absolute_difference_in_changes_between_members_as_percent_of_their_mean_size": 4.0}, "PBEsol against r²SCAN+rVV10": {"on_each_member's_sign": {"agree": 3, "disagree": 0}, "on_each_pair's_order": {"agree": 3, "disagree": 0}, "mean_difference": 1.1, "mean_absolute_difference_as_percent_of_the_mean_size": 6.1, "mean_absolute_difference_in_changes_between_members_as_percent_of_their_mean_size": 0.0}, "LDA against r²SCAN+rVV10": {"on_each_member's_sign": {"agree": 3, "disagree": 0}, "on_each_pair's_order": {"agree": 3, "disagree": 0}, "mean_difference": 0.133, "mean_absolute_difference_as_percent_of_the_mean_size": 1.1, "mean_absolute_difference_in_changes_between_members_as_percent_of_their_mean_size": 16.0}, "HSE06 against r²SCAN+rVV10": {"on_each_member's_sign": {"agree": 3, "disagree": 0}, "on_each_pair's_order": {"agree": 3, "disagree": 0}, "mean_difference": -0.267, "mean_absolute_difference_as_percent_of_the_mean_size": 1.5, "mean_absolute_difference_in_changes_between_members_as_percent_of_their_mean_size": 4.0}}}]}